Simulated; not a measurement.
{"formula": "Ce3ZnAlS7", "space_group": "P6_3", "property": "orbital make-up of the electronic states", "method": {"name": "r²SCAN, with Löwdin's projections of the states", "program": "our DFT code", "known_error": "In our tests on 61 crystals, our DFT code and VASP agreed within 0.05 eV on a centre and 1 point on a share nine times in ten, but another choice of orbitals often changes a share by 10 to 60% of itself, and typically moves a centre by 0.1 eV, or by 0.3 for an early metal's d and 0.7 for a metal's p."}, "notes": ["Our DFT code projects the states on free atoms' orbitals, made orthogonal by Löwdin's method, and our own script averages over energy, so counts and shares are approximate.", "A shell's centre is the mean energy of the middle 80% of its filled states, over all its element's atoms, and its marks are the means around their 10% and 90% points. Its count includes its share of the bonds, so a formally empty shell has one too.", "In our tests against measurement (in arXiv:1505.05245 and arXiv:2007.11150), r²SCAN put the d states of Zn and Cd 1.6 to 3.2 eV too high.", "Energies are from the valence-band top, and states are counted down to −12 eV, or −17 for Ce 5d, Zn 3d, Al 3p and S 3p. A shell may have gaps between its marks, so its centre is a mean and needn't be a level. Weight in a distant band can pull a mark far out, and the centre too.", "The shares of the highest filled and the lowest empty state are means over any states that are degenerate with them. Those within 0.3 eV can differ, since a flatter band nearby can outweigh that state.", "The rest of the states lies in shells that aren't named, such as most elements' outer s, or in no orbital, as between the atoms. Most metals' empty p shells aren't projected on, so their neighbours' counts and shares take in part of that weight.", "The d shell of Ce is wide enough to take in part of the neighbours' states, so its weight in the filled states can be too high.", "These states are calculated without spin–orbit coupling, which would split Ce 4f.", "The remaining notes are on the crystal's structure and ground state.", "r²SCAN leaves the 4f electron of trivalent Ce at the Fermi level, which can make an insulator a metal. A partly filled 4f shell has several states in r²SCAN, and a calculation can end in one that is up to 0.1 eV per atom above the lowest.", "r²SCAN can choose the wrong magnetic order, or give one to a crystal that really has none."], "caution": "The crystal's structure or ground state is in some doubt; see the notes after the results.", "values": {"filled_shells": {"Ce 5d": {"electrons_per_atom": 1.7, "centre_eV": null, "lower_mark_eV": null, "upper_mark_eV": -2.2}, "Ce 4f": {"electrons_per_atom": 1.2, "centre_eV": -0.26, "lower_mark_eV": -2.4, "upper_mark_eV": 0.0}, "Zn 3d": {"electrons_per_atom": 9.9, "centre_eV": -7.9, "lower_mark_eV": -8.0, "upper_mark_eV": -7.5}, "Al 3p": {"electrons_per_atom": 1.6, "centre_eV": null, "lower_mark_eV": null, "upper_mark_eV": -2.9}, "S 3p": {"electrons_per_atom": 4.7, "centre_eV": -3.12, "lower_mark_eV": -5.0, "upper_mark_eV": -1.9}}, "shares_within_0.3_eV_of_the_valence_band_top_percent": {"Ce 4f": 98, "S 3p": 1}, "shares_within_0.3_eV_of_the_conduction_band_bottom_percent": {"Ce 4f": 95, "Ce 5d": 2, "S 3p": 1, "the rest": 1}, "shares_of_the_highest_filled_state_percent": {"Ce 4f": 97, "S 3p": 2}, "shares_of_the_lowest_empty_state_percent": {"Ce 4f": 88, "Ce 5d": 9, "the rest": 2}, "other_spins_edge_below_the_valence_band_top_eV": 1.27, "other_spins_edge_above_the_conduction_band_bottom_eV": 0.55, "top_and_bottom_have_opposite_spins": false}, "structure": {"cell": {"a": 10.173, "c": 6.102}, "sites": [["Ce", "6c", 0.1392, 0.3757, 0], ["Zn", "2a", 0, 0, 0.0753], ["Al", "2b", "1/3", "2/3", 0.4187], ["S", "2b", "1/3", "2/3", 0.7839], ["S", "6c", 0.0957, 0.2506, 0.5396], ["S", "6c", 0.1018, 0.5816, 0.2702]], "relaxed_in": "r²SCAN", "starting_structure": "a calculated one from the Materials Project"}, "ground_state": {"method": "r²SCAN", "program": "our DFT code", "energy_above_hull_meV_per_atom": 17, "magnetic_order": "ferromagnetic", "kind_of_order_is_decided_in_this_method": false}, "notes_on_the_results": {"notes": ["Part of Ce 5d lies far down, among the s bands, which pull its lower mark down to −12.6 eV, and can pull its centre too, which comes out at −4.43 eV, so neither is given as a value.", "Part of Al 3p lies far down, among the s bands, which pull its lower mark down to −12.9 eV, and can pull its centre too, which comes out at −7.24 eV, so neither is given as a value.", "The remaining notes are on the crystal's structure and ground state.", "The crystal's relaxation moved far from the starting structure.", "The magnetic order is undecided, since the lowest states are too close to rank with confidence.", "Beside the open 4f shell of trivalent Ce, the gap in r²SCAN usually opens at the 4f levels, and one of this size was typically a third of HSE06's in our tests."]}, "run_times": {"this_property": ["Our DFT code, r²SCAN single point with density of states (24 atoms, 80 k-points, 441-point k-mesh for the density of states, spin-polarised): 8.0 min on 16 vCPUs (AMD EPYC)."]}}